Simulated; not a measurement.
{"formula": "Cu2HgSiSeS3", "space_group": "Cm", "property": "band gap", "method": {"name": "HSE06, without phonons or spin–orbit coupling, but for the values that name the coupling", "program": "dft", "known_error": "In our tests on 80 compounds of Cu or Ag, HSE06 missed the measured gap by 0.35 eV on average, and was usually too narrow."}, "notes": ["The change that spin–orbit coupling makes to the gap is from HSE06 made self-consistent with it."], "values": {"band_gap_eV": 1.39, "gap_type": "direct", "valence_top_at": "Γ", "conduction_bottom_at": "Γ", "least_direct_gap_eV": 1.39, "band_gap_with_spin_orbit_eV": 1.39, "least_direct_gap_with_spin_orbit_eV": 1.39}, "structure": {"cell": {"a": 7.843, "b": 7.824, "c": 6.486, "beta": 126.52}, "sites": [["Cu", "4b", 0, 0.2351, 0], ["Hg", "2a", 0.4928, 0, 0.4884], ["Si", "2a", 0.9786, 0, 0.477], ["Se", "2a", 0.3418, 0, 0.7571], ["S", "2a", 0.8974, 0, 0.7409], ["S", "4b", 0.358, 0.2831, 0.2236]], "relaxed_in": "r²SCAN", "starting_structure": "a calculated one from the Open Quantum Materials Database"}, "ground_state": {"method": "r²SCAN", "program": "dft", "energy_above_hull_meV_per_atom": 30, "band_gap_eV": 0.59, "band_gap_with_spin_orbit_eV": 0.58, "magnetic_order": "none"}, "run_times": {"this_property": ["HSE06 single point with band energies, 2 runs (8 atoms): 17 s (3×3×3 k-mesh, bands at 1 k-point) and 1.7 min (100 k-points, bands at 4 k-points) on 16 vCPUs.", "HSE06+SOC single point with band energies (8 atoms, 3×3×3 k-mesh, bands at 1 k-point): 1.8 min on 16 vCPUs (Intel Xeon).", "Together these used 60 vCPU-minutes."]}}